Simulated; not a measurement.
{"formula": "Ti3TaC2", "space_group": "R-3m", "property": "orbital make-up of the electronic states", "method": {"name": "r²SCAN, with Löwdin's projections of the states", "program": "our DFT code", "known_error": "In our tests on 61 crystals, our DFT code and VASP agreed within 0.05 eV on a centre and 1 point on a share nine times in ten, but another choice of orbitals often changes a share by 10 to 60% of itself, and typically moves a centre by 0.1 eV, or by 0.3 for an early metal's d and 0.7 for a metal's p."}, "notes": ["Our DFT code projects the states on free atoms' orbitals, made orthogonal by Löwdin's method, and our own script averages over energy, so counts and shares are approximate.", "A shell's centre is the mean energy of the middle 80% of its filled states, over all its element's atoms, and its marks are the means around their 10% and 90% points. Its count includes its share of the bonds, so a formally empty shell has one too.", "Energies are from the Fermi level, and states are counted down to −17 eV. A shell may have gaps between its marks, so its centre is a mean and needn't be a level. Weight in a distant band can pull a mark far out, and the centre too.", "Densities of states are of both spins, and are converged to about 5%, except beside narrow peaks and in dips. Those at the Fermi level are averaged over about 0.1 eV, so beside a steep edge they take in its tail.", "The rest of the states lies in shells that aren't named, such as most elements' outer s, or in no orbital, as between the atoms. Most metals' empty p shells aren't projected on, so their neighbours' counts and shares take in part of that weight.", "These states are calculated without spin–orbit coupling, which would split Ta 5d."], "structure": {"cell": {"a": 6.19, "c": 14.503}, "sites": [["Ti", "18h", 0.1644, 0.8356, 0.0796], ["Ta", "6c", 0, 0, 0.2544], ["C", "3a", 0, 0, 0], ["C", "9e", 0.5, 0, 0]], "relaxed_in": "r²SCAN", "starting_structure": "a calculated one from the Alexandria database"}, "values": {"filled_shells": {"Ti 3d": {"electrons_per_atom": 2.8, "centre_eV": -2.17, "lower_mark_eV": -6.2, "upper_mark_eV": -0.3}, "Ta 5d": {"electrons_per_atom": 3.9, "centre_eV": -2.9, "lower_mark_eV": null, "upper_mark_eV": -0.7}, "C 2p": {"electrons_per_atom": 3.3, "centre_eV": -4.03, "lower_mark_eV": -5.5, "upper_mark_eV": -2.5}}, "states_at_the_fermi_level_per_eV_per_atom": 0.73, "mean_states_per_eV_per_atom_in_ranges_from_the_fermi_level": {"−1.5 to 0 eV": 0.62, "−0.3 to 0 eV": 0.62, "0 to 0.3 eV": 0.74, "0 to 1.5 eV": 0.7}, "shares_at_the_fermi_level_percent": {"Ti 3d": 72, "Ta 5d": 15, "C 2p": 4, "the rest": 8}, "states_at_the_fermi_level_per_eV_per_atom_of_its_element": {"Ti 3d": 1.05, "Ta 5d": 0.67, "C 2p": 0.083}}, "ground_state": {"method": "r²SCAN", "program": "our DFT code", "energy_above_hull_meV_per_atom": 62, "magnetic_order": "none"}, "notes_on_the_results": {"notes": ["Part of Ta 5d lies far down, among the s bands, which pull its lower mark down to −7.5 eV, so that isn't given as a value.", "Within 1.5 eV of the Fermi level the density of states, per eV and atom and averaged over about 0.1 eV, is highest (0.99) at −1.40 eV. It stays above half of that from −2.03 to −0.83 eV. Within 1.5 eV of the Fermi level it is lowest (0.25) at −0.65 eV."]}, "run_times": {"this_property": ["Our DFT code, r²SCAN single point with density of states (12 atoms, 7×7×7 k-mesh, 13×13×13 k-mesh for the density of states): 14 s on 16 vCPUs (AMD EPYC)."]}}